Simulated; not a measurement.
{"formula": "CuFeO", "space_group": "P4/nmm", "property": "magnetocrystalline anisotropy and orbital moments", "method": {"name": "r²SCAN with spin–orbit coupling, by second variation with a local stand-in for r²SCAN's exchange–correlation kernel in the spins' response", "program": "dft", "known_error": "On 20 ferromagnetic metals in our tests, given their measured structures and orders, it had the measured easy direction for 15 and the anisotropy constant within a factor of two for 10, but another order can reverse its sign."}, "notes": ["These values belong to the calculated collinear order, which may well not be the real one, and another order would have others.", "The finest k-mesh has 8,112 points, with 47 empty bands and a smearing of 0.1 eV.", "The remaining notes are on the crystal's structure and ground state.", "r²SCAN binds monovalent Cu in oxides too weakly against divalent Cu and the metal, by about 0.1 eV for each Cu atom in our test against measurement. So it makes Cu₂O unstable against CuO and Cu, though the real one is stable.", "Without a U, r²SCAN can turn an insulating oxide or halide with moments into a metal.", "r²SCAN can give a metal moments that are too large, or that the real one lacks, and can choose the wrong order.", "r²SCAN puts the magnetic metals Cr, Fe and Co too low in energy beside many of their compounds, so this crystal's energy above the hull may be too high."], "structure": {"origin_choice": 2, "cell": {"a": 2.945, "c": 7.123}, "sites": [["Cu", "2c", 0.25, 0.25, 0.0833], ["Fe", "2c", 0.25, 0.25, 0.6811], ["O", "2c", 0.25, 0.25, 0.3734]], "relaxed_in": "r²SCAN", "starting_structure": "a calculated one from the Alexandria database"}, "values": {"anisotropy_constant_MJ_per_m3": null}, "ground_state": {"method": "r²SCAN", "program": "dft", "energy_above_hull_meV_per_atom": 286, "magnetic_order": "antiferromagnetic"}, "notes_on_the_results": {"notes": ["None of the figures below is given as a value, since it is an oxide or a halide that comes out as a metal, which is often false and then spoils the anisotropy.", "Spin–orbit coupling is added to the collinear state by second variation. In r²SCAN the spin moments within atomic spheres are Cu ±0.06, Fe ±3.49, O ±0.19 μB.", "The spins come out lying in the plane at right angles to c. Along c they cost 0.277 meV per magnetic atom more, so K = −1.44 MJ/m³, to within about 0.03 from the k-points and their smearing.", "Orbital moments within atomic spheres, in second variation, with the spins along c and then along a, and positive where parallel to the atom's spin: Cu 0.002 and 0.003; Fe 0.038 and 0.039 μB.", "In the calculated order, spins are parallel out to 2.94 Å, and opposed in all of the Fe–Fe pairs at 3.32 Å and in none at 4.16 Å. The real crystal's pattern can be another.", "The remaining notes are on the crystal's structure and ground state.", "The crystal's relaxation began in space group Pmmn with 6 atoms in the primitive cell, and ended within 0.03 Å of the higher symmetry of space group P4/nmm."]}, "run_times": {"this_property": ["r²SCAN single point with force-theorem magnetic anisotropy (6 atoms, 1,014 k-points, spin-polarised): 57 s on 4 vCPUs (AMD EPYC).", "r²SCAN single point with force-theorem magnetic anisotropy (6 atoms, 1,014 k-points, 8,112-point k-mesh for the non-self-consistent bands, spin-polarised): 1.7 min on 16 vCPUs (Intel Xeon).", "pymatgen, Ewald sums of magnetic dipoles: 1 s on 4 vCPUs (Intel Xeon).", "Together these used 31 vCPU-minutes."]}}